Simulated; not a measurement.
{"formula": "VIrGe", "space_group": "P-6m2", "property": "band gap", "method": {"name": "HSE06, without phonons or spin–orbit coupling", "program": "dft", "known_error": "In our tests HSE06 closed several narrow gaps, of up to 0.3 eV, and an optical one of 0.75 eV. A zero can also be false where the real crystal has a lower symmetry."}, "notes": ["The remaining notes are on the crystal's structure and ground state.", "r²SCAN's large moments on V made several metals' volumes over 5% too large in our tests."], "caution": "The crystal's structure or ground state is in some doubt; see the notes after the results.", "values": {"band_gap_eV": 0.0}, "structure": {"cell": {"a": 4.22, "c": 2.806}, "sites": [["V", "1a", 0, 0, 0], ["Ir", "1d", "1/3", "2/3", 0.5], ["Ge", "1f", "2/3", "1/3", 0.5]], "relaxed_in": "r²SCAN", "starting_structure": "a calculated one from the Alexandria database"}, "ground_state": {"method": "r²SCAN", "program": "dft", "energy_above_hull_meV_per_atom": 119, "band_gap_eV": 0.0, "band_gap_with_spin_orbit_eV": 0.0, "magnetic_order": "antiferromagnetic"}, "notes_on_the_results": {"notes": ["The remaining notes are on the crystal's structure and ground state.", "The crystal lies 119 meV per atom above another structure of this formula, one from Alexandria in space group F-43m.", "Only some starts reach its moments, and DFT often gives such a metal moments that the real one lacks, so this one's may not be real."]}, "run_times": {"this_property": ["HSE06 single point with band energies (6 atoms, 245 k-points, bands at 8 k-points, spin-polarised): 2.8 min on 16 vCPUs (AMD EPYC).", "HSE06 single point (6 atoms, 245 k-points, spin-polarised): 54 s on 16 vCPUs (Intel Xeon).", "Together these used 59 vCPU-minutes."]}}